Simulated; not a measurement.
{"formula": "KAs2", "space_group": "C2/m", "property": "relaxed structure and formation energy", "method": {"name": "r²SCAN+rVV10", "program": "dft"}, "notes": ["A learned potential took the relaxation's first steps, and DFT finished it. No distortion of lower symmetry was looked for, except any that an order of spins or orbitals brings, so the crystal may be unstable against one.", "The hull is built from a list of measured and predicted phases of these elements, in the same method. Most of those were relaxed by a learned potential and then loosely by DFT, which in a few left the potential's cell as it was.", "A label such as As1 counts that element's sites, in the structure's order.", "The formation energy is relative to bcc K and grey As."], "caution": "Some of these results are doubtful; see the notes after them.", "values": {"formation_energy_eV_per_atom": -0.456, "energy_above_hull_meV_per_atom": 19, "cohesive_energy_eV_per_atom": 2.8, "band_gap_eV": 0.75, "gap_is_direct": false, "least_direct_gap_eV": 0.86, "density_g_per_cm3": 3.68, "volume_Å3_per_atom": 28.41, "magnetic_order": "none", "dimensions_of_bonding": 3, "is_polar": false, "nearest_neighbours_Å": {"As–As": 2.44, "K–As": 3.44}, "neighbours": {"K": "8 As at 3.44 to 3.55 Å", "As1": "3 As (2 at 2.44 and 1 at 2.47 Å) and 3 K (2 at 3.47 and 1 at 3.49 Å)", "As2": "2 As at 2.44 Å (96° apart) and 5 K (3 at 3.44 and 2 at 3.55 Å)"}, "shortest_distances_of_other_pairs_Å": {"K–K": 3.63}, "lowest_mixture_of_other_formulas": [{"formula": "K3As7", "space_group": "Pbca", "share_of_atoms": 0.667, "formation_energy_eV_per_atom": -0.446, "structure_is_from": "the Materials Project"}, {"formula": "K2As3", "space_group": "Fmmm", "share_of_atoms": 0.333, "formation_energy_eV_per_atom": -0.531, "structure_is_by_analogy": true}], "energy_above_that_mixture_meV_per_atom": 19}, "measured": ["Measured on KAs2 (phase not stated): formation enthalpy -127.2 kJ/mol (298 K).", "Measured on KAs2 (phase not stated): formation enthalpy -127.2 kJ/mol, or -0.4394 eV/atom (298 K)."], "structure": {"cell": {"a": 12.946, "b": 3.631, "c": 8.913, "beta": 125.53}, "sites": [["K", "4i", 0.1894, 0, 0.1828], ["As", "4i", 0.0682, 0, 0.4447], ["As", "4i", 0.4694, 0, 0.2203]], "relaxed_in": "r²SCAN+rVV10", "before_relaxation": {"source": "a calculated one from the Alexandria database", "space_group": "C2/m", "cell": {"a": 13.237, "b": 3.699, "c": 9.063, "beta": 124.95}, "sites": [["K", "4i", 0.1903, 0, 0.183], ["As", "4i", 0.068, 0, 0.4458], ["As", "4i", 0.4713, 0, 0.2236]]}}, "notes_on_the_results": {"notes": ["Another structure of this formula, one built by analogy with a form of KSb₂, in space group C2/m too but with its atoms arranged differently, lies 19 meV per atom above the crystal.", "The relaxed crystal is itself among the listed phases, one from Alexandria.", "No moments survive from a start with parallel spins.", "The band gap is indirect, from a point near k = (0.01, 0.12, −0.49) to the zone-boundary point k = (0, 0, 0.5). At their nearest, the two edges' k-points lie 0.20 Å⁻¹ apart. The least direct gap lies at the zone-boundary point k = (0, 0, 0.5). Here k is in the reciprocal axes of the conventional cell.", "At its size, the gap in r²SCAN+rVV10 is typically 20 to 40% too narrow, by our tests, and can be under half the real one."], "on_the_method": {"known_error": "On compounds with a large volume per atom in our tests, it missed measured formation enthalpies by 0.06 eV per atom and volumes by 1.7% on average. Its competing phases and elements may have used any of our builds. Put on one zero, their energies agreed within 0.13 meV per atom in nine of ten, but about one magnetic run in fifty ended in another state."}}, "run_times": {"relaxation_and_ground_state": ["The learned potential PET-MAD, first guess at the structure, which DFT may not use (6 atoms): 9 s on 4 vCPUs (Intel Xeon).", "r²SCAN+rVV10 single point, 2 runs (6 atoms): 8 s (240 k-points) and 14 s (60 k-points, spin-polarised) on 4 vCPUs (Intel Xeon).", "r²SCAN+rVV10 relaxation (6 atoms, 120 k-points, 8 steps): 10 s on 16 vCPUs (Intel Xeon).", "r²SCAN+rVV10 single point with band energies (6 atoms, 135 k-points, bands at 220 k-points): 12 s on 16 vCPUs (Intel Xeon).", "r²SCAN+rVV10 single point with band energies, 2 runs (6 atoms, 135 k-points): 11 s (bands at 26 k-points) and 15 s (bands at 32 k-points) on 4 vCPUs (Intel Xeon).", "Together these used 9.7 vCPU-minutes."]}}